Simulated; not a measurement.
{"property": "formation energy and charge levels of a defect in a 2D semiconductor or insulator", "host": "monolayer WSe₂ (2H) under 2% biaxial tension", "formula": "WSe2", "defect": "O on a site of Se", "symbol": "O_Se", "series": ["Atoms on a site of Se, in monolayer WSe₂ under 2% biaxial tension, with what is put in changing", "O_Se in monolayer WSe₂, with the biaxial strain changing"], "method": "Plane-wave PAW DFT in our DFT code, on a free-standing monolayer that repeats only in its plane, with no symmetry and no vibrations. r²SCAN+rVV10 made 60 rough relaxations in a cell of 48 sites at one k-point, from different sites, remade bonds, random moves and net spins, and from the lowest neutral shapes among 120 relaxations in the learned potential PET-MAD and in another. r²SCAN+rVV10 relaxed the lowest few at each charge in the main cell of 108 sites at Γ, and HSE06, which has no dispersion here, relaxed the lowest few of those, and each charge's shape at the next. r²SCAN+rVV10 also tried HSE06's lowest. rev-vdW-DF2 relaxed only r²SCAN+rVV10's lowest, or failing that HSE06's. Each of these three functionals has its own lattice, which is strained and held. Forces were brought under 0.025 eV/Å. The charges from −2 to +2 were tried. The screened hybrid is a single point on HSE06's structure. It is r²SCAN with a share of exact exchange that follows the sheet's calculated screening, from 6% at short range to 100% at long range. Spin–orbit coupling is only in the values that name it, which are single points with any moment along the normal. Each listed charge's lowest state in the main cell was tested by our DFT code's search for lower electronic states. A charged cell is corrected to a lone defect by our own form of the dielectric-slab correction (after Komsa and others, Phys. Rev. X 4, 031044), with r²SCAN+rVV10's static polarisabilities and the far atoms' potentials. VASP 6.6.1 repeated r²SCAN+rVV10's structures as single points.", "lab_check_and_known_error": "This kind missed its lab check for levels, sites and ionisation energies, and passed it for the type of doping. The levels were measured by tunnelling in Mo and W dichalcogenides on substrates, while these sheets are free, and are themselves uncertain by 0.1 to 0.35 eV. With spin–orbit shifts added, HSE06's one-electron levels missed 21 measured depths by 0.30 eV on average (14% of the gap, against a mark of 10%), mostly by being shallower, and ordered 87% of clearly different pairs rightly. Its charge transition levels missed 12 by 0.29 eV (15%), the screened hybrid's by 0.27 (14%), and both ordered only 55% rightly. HSE06 had the measured type of doping in 24 of 26 cases, and the site, shape or spin in 10 of 14, some of them measured on thicker crystals, and two hosts' ionisation energies missed by 3% on average. Before doubtful measurements were set aside those were 25 of 29, 10 of 15 and, for three hosts, 6%. No formation energy was checked against a measurement. In r²SCAN+rVV10, and mostly in Mo and W dichalcogenides, a cell about twice as large moved formation energies and levels by 0.02 eV on average (under 1% of the mean energy or gap), though a shallow carrier's can move by 0.2. In that functional VASP repeated 49 formation energies to 0.02 eV on average (0.7% of their mean size), and 99 levels to under 0.01 eV (0.3% of the gap). In 59 cases from across this kind, a search with three times the starts found an HSE06 state that was over 0.1 eV lower (4% of a typical gap) at 10 of 195 charges, by up to 0.85 eV, though at none in a Mo or W dichalcogenide.", "definitions": "A defect counts as named while its guests stay near their sites and no other atom leaves its own by most of a bond. Other defects of the same atoms, such as swaps, weren't searched in full. Charge transition levels are thermodynamic, between the lowest shapes and spins found at each charge, and include the weakly screened energy of charging a sheet in vacuum. Of the band gaps, only the screened hybrid's and G₀W₀'s have that energy too, so a level just beyond another method's edge (a negative depth) can be inside a free sheet's gap. The screened hybrid's depths can be a few tenths of an eV too large, as its gap is mostly wider than G₀W₀'s and lacks spin–orbit coupling. A substrate or a dielectric would narrow the gap, and make donors and acceptors shallower. A carrier spreads over the cell if its mean weight on the outer half of the atoms is over 60% of that on all. A charge that is only such a carrier isn't counted, and a method that doesn't hold a charge has no value for its levels. A defect that is positive at mid-gap acts as a donor, and one that is negative as an acceptor, while a neutral one may still be a deep trap. There two charges are given where a level lies within 0.1 eV, and a neutral defect's spread carrier counts as given up. The screening length is 2π times the in-plane polarisability. One-electron levels are Kohn–Sham eigenvalues above that method's valence band, aligned by the far atoms with no charge correction. They're among the ten bands on either side of the last filled one, less those that spread over the cell. Without spin or spin–orbit coupling each holds two electrons. HSE06's solid reservoirs have r²SCAN+rVV10's cells, which are scaled to its own minimum unless they hold layers, chains or molecules. In a limit that is rich in one of the host's elements, the monolayer sets the other's, and no further compound is considered. A method in which the monolayer is unstable against its elements has no such limits. Heights count from the bent sheet, and nearest atoms are in Å from the defect's middle, with z along the normal. Moments are Hirshfeld's. A small v is a vacancy.", "notes": ["At the charge +2, r²SCAN+rVV10 didn't hold a further hole at the defect.", "At the charge +1, HSE06 didn't hold a further hole at the defect.", "At the charge -1, r²SCAN+rVV10 didn't hold a further electron at the defect.", "At the charge -2, r²SCAN+rVV10 didn't hold a further electron at the defect."], "host_values": {"lattice_constants_Å": {"HSE06": [3.353], "r²SCAN+rVV10": [3.365], "rev-vdW-DF2": [3.37]}, "bonds_in_HSE06_Å": {"W–Se": [2.54]}, "band_gap_eV": {"HSE06": 1.79, "screened hybrid": 2.29, "r²SCAN+rVV10": 1.46, "rev-vdW-DF2": 1.37, "r²SCAN+rVV10 with spin–orbit coupling": 1.17}, "valence_band_from_the_vacuum_eV": {"HSE06": -5.56, "screened hybrid": -5.84, "r²SCAN+rVV10": -5.44, "rev-vdW-DF2": -5.41, "r²SCAN+rVV10 with spin–orbit coupling": -5.17}, "static_screening_length_in_r²SCAN+rVV10_Å": 45.5, "formation_energy_eV_per_formula_unit": {"HSE06": -1.91, "r²SCAN+rVV10": -1.59, "rev-vdW-DF2": -1.45}}, "formation_energy_when_neutral_eV": {"from O₂ gas and solid Se (P3_121)": {"HSE06": -1.03, "r²SCAN+rVV10": -1.43, "rev-vdW-DF2": -1.54, "r²SCAN+rVV10 in VASP": -1.45}, "on the two limits": "They are lower bounds, since a guest's own compounds with the host's elements may form first, which can raise them by several eV.", "W-rich, with O from O₂ gas": {"HSE06": -1.99, "r²SCAN+rVV10": -2.22, "rev-vdW-DF2": -2.26}, "Se-rich, with O from O₂ gas": {"HSE06": -1.03, "r²SCAN+rVV10": -1.43, "rev-vdW-DF2": -1.54}}, "charge_with_the_Fermi_level_at_mid_gap": {"HSE06": "0", "screened hybrid": "0", "r²SCAN+rVV10": "0", "rev-vdW-DF2": "0"}, "charges_stable_within_the_gap": {"HSE06": [0], "screened hybrid": [0]}, "charge_transition_levels": [], "agreement_of_the_methods": "HSE06, r²SCAN+rVV10 and rev-vdW-DF2 agree on the sign of the formation energy from the elements, and span 0.51 eV, or 33% of the largest. HSE06, screened hybrid, r²SCAN+rVV10 and rev-vdW-DF2 agree on its charge at mid-gap.", "states": [{"charge": 0, "method": "HSE06", "net_spin_μB": 0, "structure": "One O lies 0.67 Å inwards from a site of Se, with 3 W at 2.07 Å.", "Bader_charges_e": ["O -1.17"], "one_electron_levels_in_the_gap_eV": {"HSE06": [], "r²SCAN+rVV10 with spin–orbit coupling": []}, "nearest_atoms": ["O 0.00 0.00 0.90", "W 1.56 0.90 -0.11", "W 0.00 -1.80 -0.11", "W -1.56 0.90 -0.11", "Se 0.00 0.00 -1.90", "Se 1.63 2.81 1.58", "Se -1.62 -2.82 1.58", "Se 1.62 -2.82 1.58", "Se 3.25 0.01 1.58", "Se -3.25 0.01 1.58", "Se -1.63 2.81 1.58"]}], "run_times": ["r²SCAN+rVV10 single point in our DFT code (48 atoms): 22 s on 4 vCPUs (AMD EPYC).", "r²SCAN+rVV10 rough relaxations of the search, up to eight in turn, in our DFT code, 14 runs (48 atoms): 34 to 1,727 s each on 4 vCPUs (AMD EPYC, Intel Xeon).", "relaxations with a learned potential, and not DFT (48 atoms): 8 s on one shared H100.", "relaxations with the learned potential PET-MAD, and not DFT (48 atoms): 55 s on 16 vCPUs (Intel Xeon).", "r²SCAN+rVV10 single point in our DFT code, 3 runs (108 atoms): 70 to 105 s each on 16 vCPUs (AMD EPYC, Intel Xeon).", "r²SCAN+rVV10 relaxation in our DFT code, 6 runs (108 atoms): 67 to 499 s each on 16 vCPUs (AMD EPYC, AMD EPYC 9755, Intel Xeon).", "HSE06 single point in our DFT code (108 atoms): 506 s on 16 vCPUs (AMD EPYC 9755).", "HSE06 relaxation in our DFT code (108 atoms): 211 s on 16 vCPUs (AMD EPYC).", "HSE06 relaxation in our DFT code (108 atoms): 30 s on one H100.", "HSE06 search for a lower electronic state in our DFT code (108 atoms): 70 s on one H100.", "r²SCAN+rVV10 search for a lower electronic state in our DFT code (108 atoms): 408 s on 16 vCPUs (AMD EPYC).", "screened hybrid single point in our DFT code (108 atoms): 36 s on one H100.", "screened hybrid single point with a search for a lower electronic state in our DFT code (108 atoms): 61 s on one H100.", "rev-vdW-DF2 single point in our DFT code (108 atoms): 247 s on 16 vCPUs (Intel Xeon).", "rev-vdW-DF2 relaxation with a search for a lower electronic state in our DFT code (108 atoms): 242 s on 16 vCPUs (Intel Xeon).", "r²SCAN+rVV10 spin–orbit single point in our DFT code (108 atoms): 15 s on one H100.", "r²SCAN+rVV10 spin–orbit single point with a search for a lower electronic state in our DFT code (108 atoms): 27 s on one H100."]}